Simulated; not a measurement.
{"formula": "CsSrCl3", "space_group": "P4/mbm", "property": "Seebeck coefficient against doping and temperature", "of": {"carriers": "holes"}, "method": {"name": "Boltzmann equation at a constant relaxation time, on HSE06's bands with spin–orbit coupling, as our own script fitted them to its levels and r²SCAN's", "program": "The DFT code and BoltzTraP2 26.3.1", "known_error": "In our only tests with gaps over 1 eV in r²SCAN, on three oxides and TiCoSb, whose gaps reach 2.2 eV, it fell short of all 14 measured coefficients, typically by a third."}, "notes": ["BoltzTraP2 interpolated the bands from 46 k-points that symmetry leaves distinct, and misses further points near the edges by about 4 meV.", "Each mass is that of one parabolic band with as many holes and the same conductivity or Seebeck coefficient.", "The values without an axis are for grains of all orientations side by side.", "While one sign of carrier conducts, the coefficient depends on how the relaxation time changes with energy, and not on its length. The second set of values has scattering in proportion to the density of states, which in doped crystals missed measurements by more, nearly always falling short, and sometimes had the wrong sign.", "Doping only moves the Fermi level in the static crystal's bands, which is crude at 10²¹ per cm³. Phonon drag and polarons are left out, and whether the crystal can be so doped or so heated isn't calculated.", "The remaining notes are on the crystal's structure and ground state.", "The gap of a halide in r²SCAN+rVV10 is typically 25 to 35% too narrow, by our tests."], "caution": "Some of these results are doubtful; see the notes after them.", "values": {"net_doping_per_cm3": [1e+18, 1e+19, 1e+20, 1e+21], "seebeck_coefficient_microvolt_per_K": {"300 K": [702, 504, 312, 146], "600 K": [818, 620, 422, 232], "900 K": [869, 670, 472, 277]}, "seebeck_coefficient_with_scattering_by_density_of_states_microvolt_per_K": {"300 K": [588, 391, 199, 43], "600 K": [725, 526, 330, 146], "900 K": [799, 601, 403, 213]}, "seebeck_coefficient_by_axis_microvolt_per_K": {"a": {"300 K": [722, 525, 331, 160], "600 K": [831, 633, 435, 244], "900 K": [878, 679, 481, 285]}, "c": {"300 K": [680, 483, 290, 128], "600 K": [799, 601, 404, 214], "900 K": [854, 656, 458, 263]}}, "conductivity_over_relaxation_time_1e18_per_ohm_m_s": {"300 K": [0.0071, 0.071, 0.68, 5.1], "600 K": [0.0036, 0.036, 0.36, 3.2], "900 K": [0.0026, 0.026, 0.26, 2.5]}, "conductivity_over_relaxation_time_by_axis_1e18_per_ohm_m_s": {"a": {"300 K": [0.0055, 0.055, 0.54, 4.4], "600 K": [0.0032, 0.032, 0.32, 2.9], "900 K": [0.0024, 0.024, 0.24, 2.3]}, "c": {"300 K": [0.01, 0.1, 0.96, 6.6], "600 K": [0.0044, 0.044, 0.44, 3.8], "900 K": [0.0029, 0.029, 0.29, 2.7]}}, "fermi_level_below_the_valence_band_top_eV": {"300 K": [-0.14, -0.08, -0.02, 0.05], "600 K": [-0.37, -0.25, -0.13, -0.01], "900 K": [-0.62, -0.44, -0.26, -0.08]}, "conductivity_mass_in_electron_masses": {"300 K": [4.0, 4.0, 4.2, 5.5], "600 K": [7.8, 7.8, 7.9, 8.7], "900 K": [11, 11, 11, 11]}, "seebeck_mass_in_electron_masses": {"300 K": [5.0, 5.0, 5.2, 5.9], "600 K": [6.2, 6.2, 6.2, 6.3], "900 K": [6.1, 6.1, 6.1, 6.1]}, "highest_power_factor_over_relaxation_time_1e10_W_per_m_K2_s": {"300 K": 11, "600 K": 17, "900 K": 19}, "doping_at_that_power_factor_per_cm3": {"300 K": 8e+20, "600 K": 1e+21, "900 K": 1e+21}, "seebeck_coefficient_at_that_power_factor_microvolt_per_K": {"300 K": 163, "600 K": 232, "900 K": 277}, "gap_of_these_bands_eV": 6.6}, "structure": {"cell": {"a": 7.775, "c": 5.727}, "sites": [["Cs", "2c", 0, 0.5, 0.5], ["Sr", "2a", 0, 0, 0], ["Cl", "2b", 0, 0, 0.5], ["Cl", "4g", 0.1861, 0.6861, 0]], "relaxed_in": "r²SCAN+rVV10", "starting_structure": "a calculated one from the Materials Cloud three-dimensional crystals database, as copied in the data set Massive Atomic Diversity"}, "ground_state": {"method": "r²SCAN+rVV10", "program": "dft", "energy_above_hull_meV_per_atom": 21, "magnetic_order": "none"}, "notes_on_the_results": {"notes": ["The bands are r²SCAN's, corrected by a fit to HSE06's own levels at 36 k-points. Near the edges the fit misses a point that is left out of it by about 2 meV, on average.", "The bands have a gap of 6.60 eV, against a gap of 6.01 eV in r²SCAN with spin–orbit coupling.", "Within 0.3 eV of their top, the valence bands have maxima at Z (one valley), at Γ (one valley, 0.03 eV lower), at Z (one valley, 0.04 eV lower), at Γ (one valley, 0.06 eV lower) and further off at other points. Valleys with a barrier of under 15 meV between them count as one.", "The highest power factor is sought among the dopings of 10¹⁷ to 10²¹ per cm³ that give the coefficient the carriers' own sign, and leave the Fermi level within 0.5 eV of the gap. At 600 and 900 K it is still rising at one of those limits."]}, "run_times": {"this_property": ["r²SCAN single point, 2 runs (10 atoms): 7 s (36 k-points) and 12 s (175 k-points) on 4 vCPUs (AMD EPYC).", "r²SCAN single point with band energies, 2 runs (10 atoms, 36 k-points): 9 s (bands at 6 k-points) and 14 s (bands at 39 k-points) on 4 vCPUs (AMD EPYC).", "r²SCAN+SOC single point with band energies, 4 runs (10 atoms, 36 k-points): from 13 s (bands at 5 k-points) to 39 s (bands at 24 k-points) on 16 vCPUs, summing to 84 s.", "Gaussian-process model of a hybrid's correction to the bands, 3 runs: 1 to 2 s each on 4 vCPUs (AMD EPYC), summing to 4 s.", "HSE06+SOC single point with band energies, 2 runs (10 atoms, 3×3×3 k-mesh, light settings): 52 s (bands at 12 k-points) and 2.9 min (bands at 18 k-points) on 16 vCPUs.", "BoltzTraP2, band interpolation and Boltzmann transport (10 atoms, 20 bands, 46 irreducible k-points): 5 s on 4 vCPUs (AMD EPYC).", "BoltzTraP2, band interpolation and search for valleys (10 atoms, 20 bands, 46 irreducible k-points): 2 s on 4 vCPUs (AMD EPYC).", "Together these used 86 vCPU-minutes."]}}